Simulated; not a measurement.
{"series": "Binding of L, with a charge of −1, to give Cr(III) with 1 × L, at a net charge of +2", "what_changes": "the ligand L", "about": "These values are gathered from the members' own records, and the series may have further members that aren't given here. A pair of members is compared in the methods that have both. The methods disagree on it if two put it in opposite orders, each by more than any stated margin, and it's otherwise too close to tell if one is within that margin. Signs are counted likewise. A percentage is null where the mean size is within the margin. Agreement between methods doesn't show that they're right.", "quantities": [{"quantity": "log₁₀ K of binding, with 12 outer waters", "methods_and_checks": ["Single points in def2-TZVPD and SMD water, with any CCSD(T) in a local approximation (DLPNO) and near its basis limit, on B3LYP-D4's structures and vibrations of the lowest forms that a learned potential proposed, at 25 °C. Any CCSD(T) has ωB97M-V's outer waters. All methods share their arrangements, which scatter by about 6 kJ/mol a solute, so small differences between members may be chance. Against 553 binding constants that were measured, or follow from measured constants, ωB97M-V's values with 12 outer waters were 2.5 powers of ten off on average (50% of their mean size), with a mean error of +1.8. The other methods' average misses were: PBE0-D3(BJ) 3.3, r²SCAN-D4 2.9, CCSD(T) 2.5 (on 131). Between like-charged cases that differ only in the ion or the ligand, the 2741 changes were off by 67% of their measured mean size, and 92% of the 1754 of a power of ten or more had the right sign. Within one oxidation state, the 2708 changes were off by 67% of their measured mean size, and 92% of the 1736 of a power of ten or more had the right sign. The check of ωB97M-V, whose marks were 2 powers of ten, 50% and 85%, was missed."], "members": [{"member": "1,2,4-triazole, as C₂H₂N₃⁻", "note": "[Cr(H₂O)₆]³⁺ + C₂H₂N₃⁻ ⇌ [Cr(C₂H₃N₃)(OH)(H₂O)₄]²⁺ + H₂O.", "ωB97M-V": 8.2, "PBE0-D3(BJ)": 8.1, "r²SCAN-D4": 7.9}, {"member": "5-aminotetrazolate, as CH₂N₅⁻", "note": "[Cr(H₂O)₆]³⁺ + CH₂N₅⁻ ⇌ [Cr(CH₃N₅)(OH)(H₂O)₄]²⁺ + H₂O.", "ωB97M-V": 5.9, "PBE0-D3(BJ)": 5.3, "r²SCAN-D4": 5.7}, {"member": "acetate, as C₂H₃O₂⁻", "note": "[Cr(H₂O)₆]³⁺ + C₂H₃O₂⁻ ⇌ [Cr(C₂H₃O₂)(H₂O)₅]²⁺ + H₂O.", "ωB97M-V": 5.5, "PBE0-D3(BJ)": 5.1, "r²SCAN-D4": 5.2}, {"member": "acetylacetonate, as C₅H₇O₂⁻", "note": "[Cr(H₂O)₆]³⁺ + C₅H₇O₂⁻ ⇌ [Cr(C₅H₇O₂)(H₂O)₄]²⁺ + 2 H₂O.", "ωB97M-V": 14.3, "PBE0-D3(BJ)": 15.4, "r²SCAN-D4": 15.1}, {"member": "benzotriazole, as C₆H₄N₃⁻", "note": "[Cr(H₂O)₆]³⁺ + C₆H₄N₃⁻ ⇌ [Cr(C₆H₅N₃)(OH)(H₂O)₄]²⁺ + H₂O.", "ωB97M-V": 6.4, "PBE0-D3(BJ)": 5.6, "r²SCAN-D4": 5.4}, {"member": "bromide, as Br⁻", "note": "[Cr(H₂O)₆]³⁺ + Br⁻ ⇌ [CrBr(H₂O)₅]²⁺ + H₂O.", "ωB97M-V": -2.9, "PBE0-D3(BJ)": -2.3, "r²SCAN-D4": -3.0}, {"member": "chloride, as Cl⁻", "note": "[Cr(H₂O)₆]³⁺ + Cl⁻ ⇌ [CrCl(H₂O)₅]²⁺ + H₂O.", "ωB97M-V": -0.4, "PBE0-D3(BJ)": -0.6, "r²SCAN-D4": -0.8}, {"member": "fluoride, as F⁻", "note": "[Cr(H₂O)₆]³⁺ + F⁻ ⇌ [CrF(H₂O)₅]²⁺ + H₂O.", "ωB97M-V": 4.8, "PBE0-D3(BJ)": 4.2, "r²SCAN-D4": 4.4}, {"member": "glycinate, as C₂H₄NO₂⁻", "note": "[Cr(H₂O)₆]³⁺ + C₂H₄NO₂⁻ ⇌ [Cr(C₂H₄NO₂)(H₂O)₄]²⁺ + 2 H₂O.", "ωB97M-V": 10.9, "PBE0-D3(BJ)": 11.8, "r²SCAN-D4": 10.0}, {"member": "imidazole, as C₃H₃N₂⁻", "note": "[Cr(H₂O)₆]³⁺ + C₃H₃N₂⁻ ⇌ [Cr(C₃H₄N₂)(OH)(H₂O)₄]²⁺ + H₂O.", "ωB97M-V": 17.0, "PBE0-D3(BJ)": 16.1, "r²SCAN-D4": 16.0}, {"member": "iodide, as I⁻", "note": "[Cr(H₂O)₆]³⁺ + I⁻ ⇌ [CrI(H₂O)₅]²⁺ + H₂O.", "ωB97M-V": -4.8, "PBE0-D3(BJ)": -4.2, "r²SCAN-D4": -4.1}, {"member": "nitrate, as NO₃⁻", "note": "[Cr(H₂O)₆]³⁺ + NO₃⁻ ⇌ [Cr(NO₃)(H₂O)₅]²⁺ + H₂O.", "ωB97M-V": -3.1, "PBE0-D3(BJ)": -2.2, "r²SCAN-D4": -2.0}, {"member": "peroxide, as HO₂⁻", "note": "[Cr(H₂O)₆]³⁺ + HO₂⁻ ⇌ [Cr(HO₂)(H₂O)₅]²⁺ + H₂O.", "ωB97M-V": 8.4, "PBE0-D3(BJ)": 7.7, "r²SCAN-D4": 7.7}, {"member": "phosphate, as H₂PO₄⁻", "note": "[Cr(H₂O)₆]³⁺ + H₂PO₄⁻ ⇌ [Cr(H₂PO₄)(H₂O)₅]²⁺ + H₂O.", "ωB97M-V": 2.5, "PBE0-D3(BJ)": 2.4, "r²SCAN-D4": 1.2}, {"member": "pyrazole, as C₃H₃N₂⁻", "note": "[Cr(H₂O)₆]³⁺ + C₃H₃N₂⁻ ⇌ [Cr(C₃H₄N₂)(OH)(H₂O)₄]²⁺ + H₂O.", "ωB97M-V": 15.6, "PBE0-D3(BJ)": 15.3, "r²SCAN-D4": 14.4}, {"member": "silicate, as H₃SiO₄⁻", "note": "[Cr(H₂O)₆]³⁺ + H₃SiO₄⁻ ⇌ [Cr(H₃SiO₄)(H₂O)₅]²⁺ + H₂O.", "ωB97M-V": 6.4, "PBE0-D3(BJ)": 5.2, "r²SCAN-D4": 4.4}], "agreement": {"margin": 0.5, "all methods": {"on_each_member's_sign": {"agree": 15, "disagree": 0, "too_close_to_tell": 1}, "on_each_pair's_order": {"agree": 110, "disagree": 2, "too_close_to_tell": 8}}, "PBE0-D3(BJ) against ωB97M-V": {"on_each_member's_sign": {"agree": 15, "disagree": 0, "too_close_to_tell": 1}, "on_each_pair's_order": {"agree": 111, "disagree": 0, "too_close_to_tell": 9}, "mean_difference": -0.112, "mean_absolute_difference_as_percent_of_the_mean_size": 8.5, "mean_absolute_difference_in_changes_between_members_as_percent_of_their_mean_size": 10.9}, "r²SCAN-D4 against ωB97M-V": {"on_each_member's_sign": {"agree": 15, "disagree": 0, "too_close_to_tell": 1}, "on_each_pair's_order": {"agree": 110, "disagree": 2, "too_close_to_tell": 8}, "mean_difference": -0.45, "mean_absolute_difference_as_percent_of_the_mean_size": 10.6, "mean_absolute_difference_in_changes_between_members_as_percent_of_their_mean_size": 12.2}}}, {"quantity": "log₁₀ K of binding, with no outer waters", "methods_and_checks": ["Single points in def2-TZVPD and SMD water, with any CCSD(T) in a local approximation (DLPNO) and near its basis limit, on B3LYP-D4's structures and vibrations of the lowest forms that a learned potential proposed, at 25 °C. Each species' form was chosen by ωB97M-V, allowing for outer waters, and so needn't be its lowest without them, or in another method. Against 553 binding constants that were measured, or follow from measured constants, ωB97M-V's values with no outer waters were 9.3 powers of ten off on average (185% of their mean size), with a mean error of +9.3. The other methods' average misses were: PBE0-D3(BJ) 10.0, r²SCAN-D4 10.1, LC-ωPBE-D3(BJ) 10.4, CCSD(T) 9.1 (on 188). Between like-charged cases that differ only in the ion or the ligand, the 2741 changes were off by 121% of their measured mean size, and 93% of the 1754 of a power of ten or more had the right sign. Within one oxidation state, the 2708 changes were off by 120% of their measured mean size, and 93% of the 1736 of a power of ten or more had the right sign. The check of ωB97M-V, whose marks were 2 powers of ten, 50% and 85%, was missed."], "members": [{"member": "1,2,4-triazole, as C₂H₂N₃⁻", "note": "[Cr(H₂O)₆]³⁺ + C₂H₂N₃⁻ ⇌ [Cr(C₂H₃N₃)(OH)(H₂O)₄]²⁺ + H₂O.", "ωB97M-V": 21.2, "PBE0-D3(BJ)": 22.5, "r²SCAN-D4": 22.6, "LC-ωPBE-D3(BJ)": 23.5}, {"member": "5-aminotetrazolate, as CH₂N₅⁻", "note": "[Cr(H₂O)₆]³⁺ + CH₂N₅⁻ ⇌ [Cr(CH₃N₅)(OH)(H₂O)₄]²⁺ + H₂O.", "ωB97M-V": 15.9, "PBE0-D3(BJ)": 18.1, "r²SCAN-D4": 18.2, "LC-ωPBE-D3(BJ)": 18.2}, {"member": "acetate, as C₂H₃O₂⁻", "note": "[Cr(H₂O)₆]³⁺ + C₂H₃O₂⁻ ⇌ [Cr(C₂H₃O₂)(H₂O)₅]²⁺ + H₂O.", "ωB97M-V": 15.3, "PBE0-D3(BJ)": 16.3, "r²SCAN-D4": 17.1, "LC-ωPBE-D3(BJ)": 15.6}, {"member": "acetylacetonate, as C₅H₇O₂⁻", "note": "[Cr(H₂O)₆]³⁺ + C₅H₇O₂⁻ ⇌ [Cr(C₅H₇O₂)(H₂O)₄]²⁺ + 2 H₂O.", "ωB97M-V": 27.1, "PBE0-D3(BJ)": 27.9, "r²SCAN-D4": 28.4, "LC-ωPBE-D3(BJ)": 28.1}, {"member": "benzotriazole, as C₆H₄N₃⁻", "note": "[Cr(H₂O)₆]³⁺ + C₆H₄N₃⁻ ⇌ [Cr(C₆H₅N₃)(OH)(H₂O)₄]²⁺ + H₂O.", "ωB97M-V": 17.3, "PBE0-D3(BJ)": 18.6, "r²SCAN-D4": 18.7, "LC-ωPBE-D3(BJ)": 19.7}, {"member": "bromide, as Br⁻", "note": "[Cr(H₂O)₆]³⁺ + Br⁻ ⇌ [CrBr(H₂O)₅]²⁺ + H₂O.", "ωB97M-V": 7.9, "PBE0-D3(BJ)": 9.1, "r²SCAN-D4": 9.1, "LC-ωPBE-D3(BJ)": 8.9}, {"member": "chloride, as Cl⁻", "note": "[Cr(H₂O)₆]³⁺ + Cl⁻ ⇌ [CrCl(H₂O)₅]²⁺ + H₂O.", "ωB97M-V": 11.4, "PBE0-D3(BJ)": 12.4, "r²SCAN-D4": 12.6, "LC-ωPBE-D3(BJ)": 12.2}, {"member": "fluoride, as F⁻", "note": "[Cr(H₂O)₆]³⁺ + F⁻ ⇌ [CrF(H₂O)₅]²⁺ + H₂O.", "ωB97M-V": 24.6, "PBE0-D3(BJ)": 24.6, "r²SCAN-D4": 26.2, "LC-ωPBE-D3(BJ)": 23.7}, {"member": "glycinate, as C₂H₄NO₂⁻", "note": "[Cr(H₂O)₆]³⁺ + C₂H₄NO₂⁻ ⇌ [Cr(C₂H₄NO₂)(H₂O)₄]²⁺ + 2 H₂O.", "ωB97M-V": 23.0, "PBE0-D3(BJ)": 24.3, "r²SCAN-D4": 24.0, "LC-ωPBE-D3(BJ)": 24.8}, {"member": "imidazole, as C₃H₃N₂⁻", "note": "[Cr(H₂O)₆]³⁺ + C₃H₃N₂⁻ ⇌ [Cr(C₃H₄N₂)(OH)(H₂O)₄]²⁺ + H₂O.", "ωB97M-V": 27.8, "PBE0-D3(BJ)": 28.9, "r²SCAN-D4": 29.1, "LC-ωPBE-D3(BJ)": 30.3}, {"member": "iodide, as I⁻", "note": "[Cr(H₂O)₆]³⁺ + I⁻ ⇌ [CrI(H₂O)₅]²⁺ + H₂O.", "ωB97M-V": 3.4, "PBE0-D3(BJ)": 5.1, "r²SCAN-D4": 4.7, "LC-ωPBE-D3(BJ)": 4.7}, {"member": "nitrate, as NO₃⁻", "note": "[Cr(H₂O)₆]³⁺ + NO₃⁻ ⇌ [Cr(NO₃)(H₂O)₅]²⁺ + H₂O.", "ωB97M-V": 3.7, "PBE0-D3(BJ)": 3.9, "r²SCAN-D4": 5.2, "LC-ωPBE-D3(BJ)": 3.3}, {"member": "peroxide, as HO₂⁻", "note": "[Cr(H₂O)₆]³⁺ + HO₂⁻ ⇌ [Cr(HO₂)(H₂O)₅]²⁺ + H₂O.", "ωB97M-V": 22.7, "PBE0-D3(BJ)": 23.8, "r²SCAN-D4": 25.6, "LC-ωPBE-D3(BJ)": 22.8}, {"member": "phosphate, as H₂PO₄⁻", "note": "[Cr(H₂O)₆]³⁺ + H₂PO₄⁻ ⇌ [Cr(H₂PO₄)(H₂O)₅]²⁺ + H₂O.", "ωB97M-V": 11.1, "PBE0-D3(BJ)": 12.0, "r²SCAN-D4": 12.1, "LC-ωPBE-D3(BJ)": 11.4}, {"member": "pyrazole, as C₃H₃N₂⁻", "note": "[Cr(H₂O)₆]³⁺ + C₃H₃N₂⁻ ⇌ [Cr(C₃H₄N₂)(OH)(H₂O)₄]²⁺ + H₂O.", "ωB97M-V": 27.8, "PBE0-D3(BJ)": 29.3, "r²SCAN-D4": 29.2, "LC-ωPBE-D3(BJ)": 30.3}, {"member": "silicate, as H₃SiO₄⁻", "note": "[Cr(H₂O)₆]³⁺ + H₃SiO₄⁻ ⇌ [Cr(H₃SiO₄)(H₂O)₅]²⁺ + H₂O.", "ωB97M-V": 20.2, "PBE0-D3(BJ)": 21.3, "r²SCAN-D4": 21.5, "LC-ωPBE-D3(BJ)": 20.8}], "agreement": {"margin": 0.5, "all methods": {"on_each_member's_sign": {"agree": 16, "disagree": 0}, "on_each_pair's_order": {"agree": 112, "disagree": 3, "too_close_to_tell": 5}}, "PBE0-D3(BJ) against ωB97M-V": {"on_each_member's_sign": {"agree": 16, "disagree": 0}, "on_each_pair's_order": {"agree": 114, "disagree": 0, "too_close_to_tell": 6}, "mean_difference": 1.11, "mean_absolute_difference_as_percent_of_the_mean_size": 6.3, "mean_absolute_difference_in_changes_between_members_as_percent_of_their_mean_size": 5.9}, "r²SCAN-D4 against ωB97M-V": {"on_each_member's_sign": {"agree": 16, "disagree": 0}, "on_each_pair's_order": {"agree": 115, "disagree": 0, "too_close_to_tell": 5}, "mean_difference": 1.49, "mean_absolute_difference_as_percent_of_the_mean_size": 8.5, "mean_absolute_difference_in_changes_between_members_as_percent_of_their_mean_size": 5.0}, "LC-ωPBE-D3(BJ) against ωB97M-V": {"on_each_member's_sign": {"agree": 16, "disagree": 0}, "on_each_pair's_order": {"agree": 113, "disagree": 2, "too_close_to_tell": 5}, "mean_difference": 1.12, "mean_absolute_difference_as_percent_of_the_mean_size": 7.3, "mean_absolute_difference_in_changes_between_members_as_percent_of_their_mean_size": 13.4}}}, {"quantity": "the product's shortest bond from the centre to that ligand, in Å", "methods_and_checks": ["B3LYP-D4 in C-PCM water, with no outer waters. Each species' form was chosen by ωB97M-V, allowing for outer waters, and so needn't be its lowest without them, or in another method."], "members": [{"member": "1,2,4-triazole, as C₂H₂N₃⁻", "note": "In [Cr(C₂H₃N₃)(OH)(H₂O)₄]²⁺.", "B3LYP-D4": 2.043}, {"member": "5-aminotetrazolate, as CH₂N₅⁻", "note": "In [Cr(CH₃N₅)(OH)(H₂O)₄]²⁺.", "B3LYP-D4": 2.043}, {"member": "acetate, as C₂H₃O₂⁻", "note": "In [Cr(C₂H₃O₂)(H₂O)₅]²⁺.", "B3LYP-D4": 1.92}, {"member": "acetylacetonate, as C₅H₇O₂⁻", "note": "In [Cr(C₅H₇O₂)(H₂O)₄]²⁺.", "B3LYP-D4": 1.905}, {"member": "benzotriazole, as C₆H₄N₃⁻", "note": "In [Cr(C₆H₅N₃)(OH)(H₂O)₄]²⁺.", "B3LYP-D4": 2.047}, {"member": "bromide, as Br⁻", "note": "In [CrBr(H₂O)₅]²⁺.", "B3LYP-D4": 2.448}, {"member": "chloride, as Cl⁻", "note": "In [CrCl(H₂O)₅]²⁺.", "B3LYP-D4": 2.274}, {"member": "fluoride, as F⁻", "note": "In [CrF(H₂O)₅]²⁺.", "B3LYP-D4": 1.823}, {"member": "glycinate, as C₂H₄NO₂⁻", "note": "In [Cr(C₂H₄NO₂)(H₂O)₄]²⁺.", "B3LYP-D4": 1.916}, {"member": "imidazole, as C₃H₃N₂⁻", "note": "In [Cr(C₃H₄N₂)(OH)(H₂O)₄]²⁺.", "B3LYP-D4": 2.023}, {"member": "iodide, as I⁻", "note": "In [CrI(H₂O)₅]²⁺.", "B3LYP-D4": 2.688}, {"member": "nitrate, as NO₃⁻", "note": "In [Cr(NO₃)(H₂O)₅]²⁺.", "B3LYP-D4": 1.971}, {"member": "peroxide, as HO₂⁻", "note": "In [Cr(HO₂)(H₂O)₅]²⁺.", "B3LYP-D4": 1.883}, {"member": "phosphate, as H₂PO₄⁻", "note": "In [Cr(H₂PO₄)(H₂O)₅]²⁺.", "B3LYP-D4": 1.921}, {"member": "pyrazole, as C₃H₃N₂⁻", "note": "In [Cr(C₃H₄N₂)(OH)(H₂O)₄]²⁺.", "B3LYP-D4": 2.022}, {"member": "silicate, as H₃SiO₄⁻", "note": "In [Cr(H₃SiO₄)(H₂O)₅]²⁺.", "B3LYP-D4": 1.878}]}]}